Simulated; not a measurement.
{"formula": "Sc3Ni8Pt", "space_group": "R3m", "property": "Bader charges", "method": {"name": "r²SCAN, with Bader's analysis of the density", "program": "our DFT code", "known_error": "In our tests on over 100 crystals, our DFT code's and VASP's mean charges of an element differed by 0.01 e in the median, and by about 0.3 e at most, in perchlorates, where our DFT code's match a calculation with all the electrons."}, "notes": ["Sites are numbered by element in the order of the structure's list, and are given only where an element's atoms differ by 0.05 e or more.", "A Bader charge is not an oxidation state: in a salt it's usually smaller, and in an alloy it also counts how the atoms share the space.", "Our own script averages the atoms' charges, and gives any maximum of the density on a bond between two like atoms of a non-metal or metalloid to those atoms.", "Electrons between the atoms, as in an electride, count as an atom's unless the density has a maximum there.", "The values leave out spin–orbit coupling."], "caution": "The crystal's structure or ground state is in some doubt; see the notes after the results.", "values": {"mean_charges_e": {"Sc": 1.57, "Ni": -0.46, "Pt": -1.01}, "charges_of_unlike_sites_e": {"Sc1": 1.62, "Sc2": 1.55, "Sc3": 1.55, "Ni1": -0.22, "Ni2": -0.65, "Ni3": -0.51, "Ni4": -0.44}, "mean_basin_volumes_Å3": {"Sc": 10.2, "Ni": 13.2, "Pt": 20.1}}, "structure": {"cell": {"a": 4.788, "c": 23.593}, "sites": [["Sc", "3a", 0, 0, 0], ["Sc", "3a", 0, 0, 0.1315], ["Sc", "3a", 0, 0, 0.5172], ["Ni", "3a", 0, 0, 0.3199], ["Ni", "3a", 0, 0, 0.8197], ["Ni", "9b", 0.1672, 0.8328, 0.4033], ["Ni", "9b", 0.1683, 0.8317, 0.9025], ["Pt", "3a", 0, 0, 0.636]], "relaxed_in": "r²SCAN", "starting_structure": "a calculated one from the Alexandria database"}, "ground_state": {"method": "r²SCAN", "program": "our DFT code", "energy_above_hull_meV_per_atom": 3, "magnetic_order": "ferromagnetic", "kind_of_order_is_decided_in_this_method": false}, "notes_on_the_results": {"notes": ["The remaining notes are on the crystal's structure and ground state.", "The magnetic order is undecided, since the lowest states are too close to rank with confidence. DFT often gives a metal weak moments that the real one lacks, so this one's may not be real."]}, "run_times": {"this_property": ["Our DFT code, r²SCAN single point with Bader charges (12 atoms, 784 k-points, spin-polarised): 77 s on 16 vCPUs (Intel Xeon)."]}}